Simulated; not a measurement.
{"formula": "KNaSmTaO5", "space_group": "P4/nmm", "property": "point defect", "of": {"defect": "Mg on Na's site"}, "method": {"name": "HSE06 supercell at one k-point, with the atoms held where r²SCAN left them after a search in PBEsol, and corrected for its size", "program": "VASP 6.6.1, with our DFT code for the band gap and the permittivities, and pydefect 0.10.1 for the correction"}, "notes": ["Charges from +1 to −1 were calculated, in a supercell of 72 atoms whose images lie 11.4 Å apart. There, at one mean-value k-point, away from Γ, VASP relaxed eleven defect structures with PBEsol, and then, with r²SCAN, the best at each charge that the defect held. A relaxation stops, often at its first step in the second functional, once it is predicted to gain under 4 meV more in the first or 8 meV in the second, and that gain is counted. One that runs out of steps may have up to 50 meV left. The size correction (after Kumagai and Oba) uses a static permittivity of 12.2 to 12.8 by axis.", "Only the nearest neighbours are listed, so longer bonds may be left out.", "In such a compound of Ta, HSE06's gap may be too wide as well as too narrow, and the levels' depths err with it.", "The remaining notes are on the crystal's structure and ground state.", "Sm is calculated as trivalent, with its 4f electrons held in the core, so their moment and levels are left out. Its PAW file is pslibrary's, regenerated with an added f projector that was set by agreement with VASP.", "Sm's empty 4f level may really lie below the conduction band, and narrow the gap.", "The gap in r²SCAN is usually too narrow, unless a real 4f level lies inside it.", "The ground state's values with spin–orbit coupling are our DFT code's without it, plus the changes that VASP finds in r²SCAN, since our DFT code can't add it with our PAW files that hold 4f electrons in the core."], "caution": "Some of these results are doubtful; see the notes after them.", "values": {"host_band_gap_eV": 5.08, "stable_charges": null, "transition_levels": [{"charges": "+1/0", "above_valence_band_eV": null, "below_conduction_band_eV": null}, {"charges": "0/-1", "above_valence_band_eV": null, "below_conduction_band_eV": null}]}, "structure": {"origin_choice": 2, "cell": {"a": 5.691, "c": 8.226}, "sites": [["K", "2a", 0.75, 0.25, 0], ["Na", "2c", 0.25, 0.25, 0.2411], ["Sm", "2b", 0.75, 0.25, 0.5], ["Ta", "2c", 0.25, 0.25, 0.7407], ["O", "2c", 0.25, 0.25, 0.9649], ["O", "8j", 0.0187, 0.0187, 0.6693]], "relaxed_in": "r²SCAN", "starting_structure": "a calculated one from the Materials Project"}, "ground_state": {"method": "r²SCAN", "program": "our DFT code", "energy_above_hull_meV_per_atom": 0, "magnetic_order_without_4f_moments": "none"}, "notes_on_the_results": {"notes": ["VASP then ran HSE06 on three of the defect's structures and on the perfect cell, with the atoms held. Those are the states that were stable in r²SCAN or might become so, and the hybrid hasn't tested any other charge. The valence-band top is the perfect cell's highest level, moved by r²SCAN's step from its k-point to the true top, and the gap of 5.1 eV is HSE06's by our DFT code. These values leave out spin–orbit coupling, which hardly changes the ground state's gap. The 4f electrons of Sm are held in the core, so any band edge, level or trapping that they would bring is left out.", "As the Fermi level rises through the gap, the defect's charge seems to go from +1 to 0, then −1. (+1/0) isn't settled: at a charge of 0, the study in r²SCAN, with self-interaction taken out, traps its electron, and the hybrid binds it less than that study does, and by under 0.6 eV if at all, on a structure from that study. Whatever that state's energy, the charges +1 and −1 cross 4.84 eV above the valence-band top and 0.24 eV below the conduction-band bottom, so the donor level is at least that deep. (0/−1) isn't settled: at a charge of 0, the study in r²SCAN, with self-interaction taken out, traps its electron, and the hybrid binds it less than that study does, and by under 0.6 eV if at all, on a structure from that study. The charge of −1 may not be stable at all, since the state at a charge of 0 may lie lower.", "Counting from the valence-band top, the study from r²SCAN's energies, in the same gap, has (+1/0) at 4.36 eV; (0/−1) unsettled at 5.07 eV. That study's energy at a charge of 0 isn't plain r²SCAN's, whose self-interaction tends to spread a carrier. The trapped electron's energy is taken from its orbital, as calculated in the same structure without that carrier. Not all of that study's levels are settled.", "At a charge of +1, it has 5 O at 2.12 Å, where Na had 5 O at 2.28 Å. At a charge of −1, it has 5 O at 2.08 to 2.48 Å, where Na had 5 O at 2.28 Å, and lies 0.3 Å off the site.", "With self-interaction taken out, the study in r²SCAN traps an electron 0.72 eV from the conduction-band bottom, at a charge of 0. Methods can differ by half an eV or more on such a carrier, even on one structure.", "At a charge of −1 the extra electrons spread widely from each of the search's usual starting structures that settled in PBEsol, whose conduction band lies too low. So three distorted starting structures were relaxed again at a k-point where that band lies 0.47 eV higher. The lowest structure that kept those electrons localised was relaxed in r²SCAN at the usual k-point, and kept them there too.", "These further numbers aren't settled. A state at a charge of 0 isn't counted, since a carrier is bound less than in r²SCAN with its self-interaction taken out. If it is counted, then by HSE06's own states, at +1, 0 and −1, (+1/0) lies 0.29 eV below the conduction-band bottom, and (0/−1) lies 0.19 eV below the conduction-band bottom."], "on_the_method": {"known_error": "Twenty donors' levels were 0.13 eV from measured ones on average, but the eight deeper than 0.1 eV were 0.3 off and the worst 1.2."}}, "run_times": {"this_property": ["Our DFT code, r²SCAN single point (18 atoms, 36 k-points): 11 s on 4 vCPUs (Intel Xeon).", "Our DFT code, HSE06 single point (18 atoms, 32 k-points): 41 s on 16 vCPUs (Intel Xeon).", "Our DFT code, r²SCAN single point with band energies (18 atoms, 64 k-points, bands at 4 k-points): 17 s on 4 vCPUs (Intel Xeon).", "Our DFT code, r²SCAN DFPT Γ-point phonons, permittivity and Born charges with their ground state (18 atoms, 36 k-points): 3.5 min on 16 vCPUs (AMD EPYC).", "pydefect, finite-size charge corrections, 21 runs: 2 to 4 s each on 4 vCPUs, summing to 48 s.", "Its runs, timed or not, include those on the perfect crystal, and the semilocal search for the defect's structures."]}}